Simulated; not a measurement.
{"formula": "U2Rh2Sn", "space_group": "P4/mbm", "property": "magnetic ground state among collinear orders", "method": {"name": "r²SCAN", "program": "dft", "known_error": "On compounds of Ce, Yb and the actinides in our tests, it told rightly whether a magnet has a net moment or is an antiferromagnet in 29 of 41, and gave moments to 30 of 43 that have no magnetic order."}, "notes": ["The moments are spins alone, and a site's is that within a sphere whose radius is about 0.4 of its atom's shortest bond.", "The values with spin–orbit coupling rest on a further run, with no atom moved and the spins started along c. All the others leave it out.", "A partly filled 5f shell has several states in r²SCAN, and a calculation can end in one that is up to 0.1 eV per atom above the lowest, with another gap and another ranking of the magnetic orders. In our tests, r²SCAN's volumes for metals with moments on uranium ran from 4% too small to 7% too large.", "The moments on uranium are the spins alone, without the orbital moment, which opposes the spin and is usually as large or larger. The real moments on uranium, and their order, may be quite different, and in many such metals they vanish.", "DFT can miss strong correlation in the 5f bands of uranium, so the real states at the Fermi level may be quite different.", "r²SCAN can give a metal moments that are too large, or that the real one lacks, and can choose the wrong order."], "caution": "Some of these results are doubtful; see the notes after them.", "structure": {"cell": {"a": 7.573, "c": 3.675}, "sites": [["U", "4g", 0.1728, 0.6728, 0], ["Rh", "4h", 0.3647, 0.8647, 0.5], ["Sn", "2b", 0, 0, 0.5]], "relaxed_in": "r²SCAN", "starting_structure": "a calculated one from the Materials Project"}, "values": {"magnetic_order": "antiferromagnetic", "kind_of_order_is_decided_in_this_method": false, "net_moment_μB_per_formula_unit": 0.0, "site_moments_μB": {"U": [1.93, -1.93]}, "with_spin_orbit": {"sizes_of_spin_moments_μB": {"U": 1.71}}, "without_it_on_the_same_k_points": {"sizes_of_spin_moments_μB": {"U": 1.93}}, "list_of_orders": [{"order": "parallel spins", "energy_meV_per_magnetic_atom": 0}, {"order": "the ground state's order (spins opposed in all of the U–U pairs at 3.66 Å, all at 3.71 Å, half at 3.98 Å and none at 5.62 Å)", "energy_meV_per_magnetic_atom": 0.3}, {"order": "spins opposed in none of the U–U pairs at 3.66 Å, none at 3.71 Å, half at 3.98 Å and all at 5.62 Å", "energy_meV_per_magnetic_atom": 3.9}, {"order": "spins opposed in all of the U–U pairs at 3.66 Å, none at 3.71 Å, all at 3.98 Å and none at 5.62 Å", "energy_meV_per_magnetic_atom": 4.1}]}, "measured": ["The measured ordered moment of its U atoms is 0.53 μB, at 1.9 K, by neutron diffraction, on a single crystal (Pereira et al., Journal of Physics: Condensed Matter, 1996). In U the orbital moment opposes the spin and is often the larger, so the measured moment can't be compared with a calculated spin, and any nearness of the two is chance. The order that was measured isn't listed here, so this moment says nothing for or against the calculated order.", "An ordered moment that is measured by neutrons includes the orbital part, and in an antiferromagnet is lowered by zero-point fluctuations of the spins, while a calculated one is the spin within a sphere."], "ground_state": {"method": "r²SCAN", "program": "dft", "energy_above_hull_meV_per_atom": 32}, "notes_on_the_results": {"notes": ["By their coarse meshes of k-points, the list's energies can be several meV off.", "The magnetic order is undecided, since the lowest states are too close to rank with confidence. One of them has a net moment of 4.3 μB per formula unit, and the values are for another. Spins are opposed in all of the U–U pairs at 3.68 Å and in all at 3.70 Å.", "This is the lowest state found from 13 collinear starts. The list's distances and energies, per U, are from rougher runs with fewer k-points, on the structure relaxed from parallel spins. With the two compared states relaxed and with the full k-points, this state lies 0.6 meV per U below parallel spins. The list leaves out further states, from +4.2 up."]}}